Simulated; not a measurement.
{"formula": "Mn2Pd5Ga", "space_group": "Pbam", "property": "magnetic ground state among collinear orders", "method": {"name": "r²SCAN", "program": "dft", "known_error": "On metals of V to Ni other than oxides and halides in our tests, it told rightly whether a magnet has a net moment or is an antiferromagnet in 82 of 96, made strong magnets' net moments 14% too large on average, and gave moments to 13 of 22 that have no magnetic order. Its competing phases and elements may have used any of our builds. Put on one zero, their energies agreed within 0.13 meV per atom in nine of ten, but about one magnetic run in fifty ended in another state."}, "notes": ["The moments are spins alone, and a site's is that within a sphere whose radius is about 0.4 of its atom's shortest bond.", "A label such as Pd1 counts that element's sites, in the structure's order.", "The polarisation is averaged over about 0.1 eV.", "Moments that are too large can reverse the polarisation's sign, as they do in iron.", "In our tests r²SCAN made most magnetic metals' net moments too large, a few by over half. A weak moment can be several times too large, and even a large one may not be real."], "caution": "Some of these results are doubtful; see the notes after them.", "structure": {"cell": {"a": 5.438, "b": 10.663, "c": 4.058}, "sites": [["Mn", "4g", 0.1846, 0.1383, 0], ["Pd", "2b", 0, 0, 0.5], ["Pd", "4g", 0.1925, 0.3912, 0], ["Pd", "4h", 0.0686, 0.741, 0.5], ["Ga", "2d", 0, 0.5, 0.5]], "relaxed_in": "r²SCAN", "starting_structure": "a calculated one from the Alexandria database"}, "values": {"magnetic_order": "ferromagnetic", "kind_of_order_is_decided_in_this_method": true, "net_moment_μB_per_formula_unit": 9.33, "magnetisation_T": 0.92, "site_moments_μB": {"Mn": 4.18, "Pd1": 0.18, "Pd2": 0.16, "Pd3": 0.19, "Ga": -0.04}, "spin_polarisation_at_fermi_level_percent": 50, "list_of_orders": [{"order": "parallel spins", "energy_meV_per_magnetic_atom": 0}, {"order": "spins opposed in none of the Mn–Mn pairs at 3.58 Å, none at 3.62 Å and all at 4.05 Å", "energy_meV_per_magnetic_atom": 16.3}, {"order": "spins opposed in none of the Mn–Mn pairs at 3.58 Å, none at 3.62 Å and half at 4.05 Å", "energy_meV_per_magnetic_atom": 20}, {"order": "spins opposed in none of the Mn–Mn pairs at 3.58 Å, half at 3.62 Å and none at 4.05 Å", "energy_meV_per_magnetic_atom": 28}, {"order": "spins opposed in all of the Mn–Mn pairs at 3.58 Å, none at 3.62 Å and none at 4.05 Å", "energy_meV_per_magnetic_atom": 29}]}, "ground_state": {"method": "r²SCAN", "program": "dft", "energy_above_hull_meV_per_atom": 0}, "notes_on_the_results": {"notes": ["By their coarse meshes of k-points, the list's energies can be several meV off.", "This is the lowest state found from 13 collinear starts. The list's distances and energies, per Mn, are from rougher runs with fewer k-points, on the structure relaxed from parallel spins. With the two compared states relaxed and with the full k-points, the best other state lies 16.7 meV per Mn higher. The list leaves out further states, from +29 up."]}}